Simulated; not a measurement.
{"formula": "SrBi2O6", "space_group": "P-31m", "property": "an insulator's optical gap, which is its quasiparticle gap less the exciton's binding", "method": {"name": "G₀W₀ with the Bethe–Salpeter equation, starting from the crystal as relaxed in r²SCAN", "program": "dft", "as_run": ["Optical gap by G₀W₀ and the Bethe–Salpeter equation, in the DFT code, from r²SCAN's states on its structure from r²SCAN. Spin–orbit coupling, phonons and the ions' screening are left out."], "by_quantity": ["optical gap: G₀W₀ and the Bethe–Salpeter equation, for the lowest exciton, which may be dark or indirect; estimated for the indirect exciton, with the direct one at 2.94 eV"], "in_general": "The lowest singlet exciton's binding energy is taken off G₀W₀'s gap from r²SCAN, which copper can make 1 eV too low. Spin–orbit coupling, phonons and the ions' screening are left out. The result missed 45 measured optical gaps above 3 eV by 0.4 eV on average, against HSE06's 0.8. It was 0.3 eV too high in d⁰ and f⁰ oxides under 5 eV, probably partly because our basis is incomplete, and averaged 0.3 too low above 5 eV. The DFT code calculates the quasiparticle levels and solves the equation. Our own scripts extrapolate both in k-points and basis, subtract the binding from the gap, and use the Wannier–Mott formula for an exciton that is too wide.", "caveats": ["No parameter was fitted to measurement, but r²SCAN is G₀W₀'s usual start here because it came nearest to measured gaps in tests, which may have included this crystal."]}, "notes": ["Optical gap by G₀W₀ and the Bethe–Salpeter equation, in the DFT code, from r²SCAN's states on its structure from r²SCAN. Spin–orbit coupling, phonons and the ions' screening are left out."], "structure": {"cell": {"a": 5.571, "c": 5.369}, "sites": [["Sr", "1a", 0, 0, 0], ["Bi", "2d", "1/3", "2/3", 0.5], ["O", "6k", 0.3706, 0, 0.2831]], "relaxed_in": "r²SCAN", "starting_structure": "a measured one from the Crystallography Open Database"}, "values": {"optical_gap_by_G₀W₀_and_the_Bethe–Salpeter_equation_in_eV": "2.71 (estimated for the indirect exciton, with the direct one at 2.94 eV)", "energy_of_the_lowest_direct_exciton_by_G₀W₀_and_the_Bethe–Salpeter_equation_in_eV": 2.94, "excess_of_the_least_direct_gap_over_the_band_gap_by_G₀W₀_before_the_exciton_in_eV": 0.22, "binding_energy_of_the_exciton_that_the_optical_gap_counts_in_eV": 0.39, "band_gap_by_G₀W₀_before_the_exciton_in_eV": 3.1, "is_found_to_have_a_dark_or_weak_lowest_exciton_with_no_bright_line_within_0.4_eV_(counted_as_no_if_its_brightness_isn't_calculated)": false}, "notes_on_the_results": {"notes": ["Band gap by G₀W₀: 3.10 eV, indirect, from a point near k = (0.33, 0.33, 0.2) to Γ. The least direct gap is 3.33 eV, at Γ. Here k is in the reciprocal axes of the conventional cell.", "On r²SCAN's bands, all moved by one shift, the equation binds the lowest singlet exciton by 0.52 eV below the least direct gap, with an electronic permittivity of 3.72 in the random-phase approximation, after numerical corrections to the 0.51 and 0.51 eV that meshes of 216 and 448 k-points give. On G₀W₀'s own levels, by a run on a coarse mesh, that becomes 0.39 eV.", "The lowest singlet (2 states alike) is dark, with an oscillator strength under 0.0001 per nm³. It sets the optical gap all the same, since it can still absorb a little, by itself or with a phonon. The first bright line lies about 71 meV above it.", "Optical gap: 2.71 eV, with a numerical error of about 0.06 eV. That is an estimate of the indirect exciton's energy. Only the direct exciton is calculated, which lies at 2.94 eV, and the indirect one is taken to be bound as strongly. A compact exciton gains less from an indirect gap, so the real edge may lie somewhat higher. Light makes an indirect exciton only with a phonon, so absorption begins weakly.", "Spin–orbit coupling widens r²SCAN's gap by 0.03 eV, which isn't included."], "on_the_method": {"caveats": ["Optical gap: 2.71 eV, with a numerical error of about 0.06 eV. That is an estimate of the indirect exciton's energy."], "uncertainty_of_the_calculation": {"optical gap": "0.06 eV"}}}, "run_times": {"this_calculation": ["G₀W₀@r²SCAN quasiparticle energies with their ground state, 6 runs (9 atoms): from 7 s (3 k-points, 366 bands, 100 eV screening cutoff) to 24 s (3 k-points, 1,420 bands, 260 eV screening cutoff) on 4 vCPUs, summing to 87 s.", "r²SCAN single point with band energies, 3 runs (9 atoms): from 6 s (80 k-points, bands at 11 k-points) to 9 s (7×7×7 k-mesh, bands at 53 k-points) on 4 vCPUs, summing to 21 s.", "r²SCAN DFPT permittivity and Born charges with their ground state (9 atoms, 192 k-points, 192-point k-mesh for the field's response in a reduced basis, 896-point k-mesh for the sum of the electric susceptibility): 2.5 min on 16 vCPUs (Intel Xeon).", "BSE@r²SCAN singlet and triplet excitons with their ground state and RPA screening, 5 runs (9 atoms): from 9 s (4×4×4 k-mesh, 11 valence and 2 conduction bands, 116 empty bands in the screening, 50 eV screening cutoff) to 5.7 min (448 k-points, 11 valence and 2 conduction bands, 116 empty bands in the screening, 50 eV screening cutoff) on 16 vCPUs (AMD EPYC), summing to 10 min.", "BSE@G₀W₀@r²SCAN singlet exciton with its quasiparticle energies and ground state (9 atoms, 6×6×6 k-mesh, 11 valence and 2 conduction bands, 328 empty bands in the screening, 100 eV screening cutoff): 24 min on 16 vCPUs (AMD EPYC).", "r²SCAN+SOC single point with band energies (9 atoms, 80 k-points, with a search for the band edges over many further k-points): 10 s on 16 vCPUs (AMD EPYC).", "Together these used 10 vCPU-hours."]}}